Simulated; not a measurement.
{"formula": "Ga7AlAs8", "space_group": "F-43m", "property": "a dopant's or impurity's charge states, levels and formation energy", "of": {"defect": "Ir on Ga's site", "site": ["Ga", "4a", 0, 0, 0]}, "series": ["Guests on Ga's site in Ga7AlAs8 (F-43m)", "Ir on Ga's site in different crystals"], "results": {"r²SCAN": {"method": {"name": "r²SCAN supercell at one k-point, searched from several starting structures in PBEsol, corrected for its size, and set against HSE06's band edges, with the energies of the states that are stable or nearly so from a larger supercell of 128 atoms at four k-points", "program": "VASP 6.6.1 for the supercells and the alignment of the band edges, and our DFT code for the host's permittivities, gap in HSE06 and competing phases, with our own scripts for the search, the relaxations and the size correction", "known_error": "As it's run here, against 33 measured levels of 4d and 5d metals on a site (21 in Si or Ge), this method was 0.18 eV off on average, or 14% of the gap (35% at worst), and mostly too high, where guessing mid-gap is 26% off. Any that it didn't find in the gap (5) count as at its edge. That passed our mark. The tests of the method as it's run here weren't blind: the calculation, and our rules for which values count, were refined after results on those cases had been seen, though nothing was fitted to them. Formation energies were checked only for 8 interstitial 3d metals in Si, and were 0.43 eV (16%) from measured ones on average, and mostly too low.", "formation_energies": "They are VASP's, all raised by 0.03 eV, which is our DFT code's difference from it on single points at a charge of 0, each with its own elements. That is because VASP's PAW files here are lighter."}, "values": {"host_band_gap_in_HSE06_eV": 1.48, "stable_charges": [2, 1, 0, -1], "transition_levels": [{"charges": "+2/+1", "above_valence_band_eV": 0.15, "below_conduction_band_eV": 1.33}, {"charges": "+1/0", "above_valence_band_eV": 0.71, "below_conduction_band_eV": 0.78}, {"charges": "0/-1", "above_valence_band_eV": 0.96, "below_conduction_band_eV": 0.53}], "formation_energy_with_fermi_level_at_valence_band_top_eV": {"+2": 2.07, "+1": 2.22, "0": 2.93, "-1": 3.89, "-2": 5.38}, "formation_energy_with_fermi_level_in_mid_gap_eV": 2.93, "growth_for_these_energies": {"favours_the_defect": "most", "chemical_potentials_from_elements_at_0_K_eV": {"Ir": -1.11, "Ga": -0.62}, "in_equilibrium_with": ["solid GaAs from the Materials Project", "solid IrAs₃ from the Materials Project", "solid AlAs from the Materials Project", "solid IrAl from the Materials Project"]}, "unpaired_electrons": {"+2": 0, "+1": 1, "0": 0, "-1": 1}, "capture_of_a_carrier": {"check_of_the_relaxation_energy": {"method": "r²SCAN in VASP, on its own structures, corrected for each cell's size", "in_the_first_supercell_at_one_k_point_eV": 0.18, "in_128_atoms_with_four_k_points_eV": 0.01, "note": "If the defect's level is nearly degenerate, those four can hide a real Jahn–Teller distortion, and that cell's value may itself be too low."}, "doubt": "In r²SCAN a larger supercell with four k-points makes the relaxation energy 94% lower. If the defect's level is nearly degenerate, those four can hide a real Jahn–Teller distortion, and that cell's value may itself be too low. Neither cell's value is known to be right. This capture's own is the first cell's, so it and the distance, Huang–Rhys factor, barrier and emission that go with it can't be trusted. The zero-phonon line doesn't depend on it.", "charge_before": 1, "captures": "electron", "zero_phonon_line_eV": 0.78, "relaxation_energy_eV": 0.18, "mean_phonon_energy_meV": 20, "huang_rhys_factor": null, "classical_barrier_to_nonradiative_capture_eV": null, "emission_peak_if_radiative_eV": null, "emission_width_at_300_K_eV": null}}, "bader_charges": {"method": "Bader's partition of r²SCAN's density in our DFT code, on VASP's structures and spins, in units of e. They are usually much smaller than formal charges.", "by_the_cell's_charge": {"+2": {"guest": -0.22, "atom_that_it_replaces": 0.77, "nearest_neighbours": [{"element": "As", "count": 4, "mean_charge": -0.39, "in_the_perfect_crystal": -0.77}]}, "+1": {"guest": -0.24, "atom_that_it_replaces": 0.77, "nearest_neighbours": [{"element": "As", "count": 4, "mean_charge": -0.44, "in_the_perfect_crystal": -0.77}]}, "0": {"guest": -0.3, "atom_that_it_replaces": 0.77, "nearest_neighbours": [{"element": "As", "count": 4, "mean_charge": -0.46, "in_the_perfect_crystal": -0.77}]}, "−1": {"guest": -0.35, "atom_that_it_replaces": 0.77, "nearest_neighbours": [{"element": "As", "count": 4, "mean_charge": -0.5, "in_the_perfect_crystal": -0.77}]}}}, "second_code": {"method": "Our DFT code repeated the stable states in r²SCAN as single points on VASP's structures and spins, with its own PAW files and its own energies of the elements. It then searched each for a lower electronic state, with the spin free and the atoms held. The structures, the band edges, any change in a larger supercell and any hydrogen-like estimate are taken from the first calculation, so those aren't checked.", "levels_above_valence_band": {"(+2/+1)": {"VASP_eV": 0.15, "dft_eV": 0.16, "difference_as_percent_of_the_gap": 0.4}, "(+1/0)": {"VASP_eV": 0.71, "dft_eV": 0.71, "difference_as_percent_of_the_gap": 0.3}, "(0/−1)": {"VASP_eV": 0.96, "dft_eV": 0.96, "difference_as_percent_of_the_gap": 0.1}}, "formation_energy_from_the_elements_in_mid_gap": {"VASP_eV": 2.41, "dft_eV": 2.44, "difference_as_percent": 1.2}, "search_by_charge": {"+2": "It found no state more than 0.05 eV lower.", "+1": "It found no state more than 0.05 eV lower.", "0": "It found no state more than 0.05 eV lower.", "−1": "It found no state more than 0.05 eV lower."}}, "g0w0": {"method": "Our DFT code ran G₀W₀ from r²SCAN, without spin–orbit coupling, on the host's own cell, with a k-mesh of 2×2×2, and on the defect's closed shells, with the supercell's 64 sites and one k-point. A closed shell's quasiparticle gives the level with the atoms held, and our own code corrects that for the cell's size, taking its charge as a point. VASP's energy of the relaxation that follows is added where an electron leaves, and subtracted where one arrives. A level that takes several electrons at once is the mean of its steps. These levels weren't converged in the cell's size or checked against measurements, and a d or f level can depend strongly on the functional from which G₀W₀ starts.", "host's_gap_eV": 1.54, "levels": {"(+2/+1)": {"r²SCAN's_level_as_percent_of_HSE06's_gap": 10, "G₀W₀'s_level_above_its_valence_band_eV": 0.19, "as_percent_of_its_gap": 12, "steps": [{"from_charge": 2, "to_charge": 1, "G₀W₀'s_level_with_the_atoms_held_eV": 0.16, "r²SCAN's_relaxation_energy_eV": 0.14, "change_in_a_larger_supercell_eV": 0.17}]}, "(+1/0)": {"r²SCAN's_level_as_percent_of_HSE06's_gap": 48, "G₀W₀'s_level_above_its_valence_band_eV": 0.74, "as_percent_of_its_gap": 48, "steps": [{"from_charge": 0, "to_charge": 1, "G₀W₀'s_level_with_the_atoms_held_eV": 0.36, "r²SCAN's_relaxation_energy_eV": 0.15, "change_in_a_larger_supercell_eV": 0.22}]}, "(0/−1)": {"r²SCAN's_level_as_percent_of_HSE06's_gap": 65, "G₀W₀'s_level_above_its_valence_band_eV": 1.1, "as_percent_of_its_gap": 71, "steps": [{"from_charge": 0, "to_charge": -1, "G₀W₀'s_level_with_the_atoms_held_eV": 1.4, "r²SCAN's_relaxation_energy_eV": 0.1, "change_in_a_larger_supercell_eV": -0.2}]}}}}, "HSE06": {"method": {"name": "HSE06 supercell at one k-point, with the atoms relaxed from where r²SCAN left them after a search in PBEsol, and corrected for its size, with r²SCAN's changes of energy in a larger supercell of 128 atoms at four k-points", "program": "Our DFT code, after the semilocal runs in VASP 6.6.1, with our own scripts for the search, the relaxations and the size correction", "known_error": "As it's run here, against 33 measured levels of 4d and 5d metals on a site (21 in Si or Ge), this method was 0.12 eV off on average, or 10% of the gap (32% at worst), and mostly too high, where guessing mid-gap is 26% off. Any that it didn't find in the gap (6) count as at its edge. That passed our mark. The tests of the method as it's run here weren't blind: the calculation, and our rules for which values count, were refined after results on those cases had been seen, though nothing was fitted to them."}, "values": {"host_band_gap_eV": 1.48, "stable_charges": [2, 1, 0, -1], "transition_levels": [{"charges": "+2/+1", "above_valence_band_eV": 0.12, "below_conduction_band_eV": 1.37}, {"charges": "+1/0", "above_valence_band_eV": 0.65, "below_conduction_band_eV": 0.83}, {"charges": "0/-1", "above_valence_band_eV": 0.95, "below_conduction_band_eV": 0.53}], "capture_of_a_carrier": {"check_of_the_relaxation_energy": {"method": "r²SCAN in VASP, on its own structures, corrected for each cell's size", "in_the_first_supercell_at_one_k_point_eV": 0.18, "in_128_atoms_with_four_k_points_eV": 0.01, "note": "If the defect's level is nearly degenerate, those four can hide a real Jahn–Teller distortion, and that cell's value may itself be too low."}, "doubt": "In r²SCAN a larger supercell with four k-points makes the relaxation energy 94% lower. If the defect's level is nearly degenerate, those four can hide a real Jahn–Teller distortion, and that cell's value may itself be too low. Neither cell's value is known to be right. This capture's own is the first cell's, so it and the distance, Huang–Rhys factor, barrier and emission that go with it can't be trusted. The zero-phonon line doesn't depend on it.", "charge_before": 1, "captures": "electron", "zero_phonon_line_eV": 0.83, "relaxation_energy_eV": 0.18, "mean_phonon_energy_meV": 20, "huang_rhys_factor": null, "classical_barrier_to_nonradiative_capture_eV": null, "emission_peak_if_radiative_eV": null, "emission_width_at_300_K_eV": null}}}, "DD-RSH-CAM": {"method": {"name": "DD-RSH-CAM supercell at one k-point, with the atoms relaxed from where r²SCAN left them after a search in PBEsol, and corrected for its size, with r²SCAN's changes of energy in a larger supercell of 128 atoms at four k-points", "program": "Our DFT code, after the semilocal runs in VASP 6.6.1, with our own scripts for the search, the relaxations and the size correction", "known_error": "As it's run here, against 31 measured levels of 4d and 5d metals on a site (21 in Si or Ge), this method was 0.17 eV off on average, or 13% of the gap (32% at worst), and mostly too high, where guessing mid-gap is 25% off. Any that it didn't find in the gap (6) count as at its edge. That passed our mark. It gave no value for 2 more. The tests of the method as it's run here weren't blind: the calculation, and our rules for which values count, were refined after results on those cases had been seen, though nothing was fitted to them."}, "values": {"host_band_gap_eV": 1.71, "stable_charges": [2, 1, 0, -1, -2], "transition_levels": [{"charges": "+2/+1", "above_valence_band_eV": 0.16, "below_conduction_band_eV": 1.55}, {"charges": "+1/0", "above_valence_band_eV": 0.7, "below_conduction_band_eV": 1.01}, {"charges": "0/-1", "above_valence_band_eV": 0.99, "below_conduction_band_eV": 0.72}, {"charges": "-1/-2", "above_valence_band_eV": 1.54, "below_conduction_band_eV": 0.17}], "capture_of_a_carrier": {"check_of_the_relaxation_energy": {"method": "r²SCAN in VASP, on its own structures, corrected for each cell's size", "in_the_first_supercell_at_one_k_point_eV": 0.11, "in_128_atoms_with_four_k_points_eV": 0.01, "note": "With those four the defect's level is a partly filled band, which can hide a real Jahn–Teller distortion, so that cell's value may itself be too low."}, "doubt": "In r²SCAN a larger supercell with four k-points makes the relaxation energy 91% lower. With those four the defect's level is a partly filled band, which can hide a real Jahn–Teller distortion, so that cell's value may itself be too low. Neither cell's value is known to be right. This capture's own is the first cell's, so it and the distance, Huang–Rhys factor, barrier and emission that go with it can't be trusted. The zero-phonon line doesn't depend on it.", "charge_before": -1, "captures": "hole", "zero_phonon_line_eV": 0.99, "relaxation_energy_eV": 0.13, "mean_phonon_energy_meV": 24, "huang_rhys_factor": null, "classical_barrier_to_nonradiative_capture_eV": null, "emission_peak_if_radiative_eV": null, "emission_width_at_300_K_eV": null}}}}, "agreement": "The functionals r²SCAN, HSE06 and DD-RSH-CAM agree that this defect can turn positive (a donor level) or negative (an acceptor level), but not on its charges: in r²SCAN and HSE06 it is stable at a charge of +2, +1, 0 and −1; in DD-RSH-CAM at +2, +1, 0, −1 and −2. A level counts here however deep it is, and needn't dope the crystal. Of the levels that can be compared, (+1/0) differs most: r²SCAN, HSE06 and DD-RSH-CAM put it 48%, 44% and 41% of the way up their gaps, and differ by 7% of the gap. These results aren't independent: the hybrids start from r²SCAN's structures and spins, or from each other's, and try no other charge, and r²SCAN takes HSE06's band edges.", "formation_energy_from_the_elements_in_mid_gap": {"about": "The guest comes from its element at 0 K, and any atom that it replaces returns to its own, so no compound limits their chemical potentials. The Fermi level is in the middle of HSE06's gap, and each method has its own lowest charge there. The elements have r²SCAN's structures and magnetic orders in each method, but for weak moments and moves worth under 0.05 eV, and any change that r²SCAN found in a larger supercell is added in each. Unless it's noted otherwise, the r²SCAN and rev-vdW-DF2 values are VASP's, shifted by our DFT code's difference from it on single points in r²SCAN. The HSE06 value comes from the same code and supercells as its levels, with no dispersion forces. The rev-vdW-DF2 value comes from single points in VASP on r²SCAN's structures and spins, at each charge within 0.5 eV of the lowest in r²SCAN. HSE06's and rev-vdW-DF2's formation energies haven't been checked against measurements. HSE06's value rests on elemental Ir, and a hybrid is poorly suited to a metal with partly filled d bands.", "r²SCAN": {"program": "VASP, shifted towards our DFT code", "charge": 0, "energy_eV": 2.44}, "HSE06": {"program": "our DFT code", "charge": 0, "energy_eV": 2.42, "by_charge_with_fermi_level_at_valence_band_top_eV": {"+2": 1.66, "+1": 1.77, "0": 2.42, "−1": 3.37}}, "rev-vdW-DF2": {"program": "VASP, shifted towards our DFT code", "charge": 0, "energy_eV": 2.22}, "agreement": {"on_the_sign": "they agree", "spread_eV": 0.22, "spread_as_percent_of_the_mean_size": 9}}, "explaining_quantities": {"about": "These are for the first supercell, and the charges that came out stable, except those whose energy is only an estimate. Each functional relaxes from the last one's structure, and stops once it's predicted to gain under 8 meV more (16 in r²SCAN, after its first step), so distances may be a few hundredths of an Å off its own minimum, or still the last one's. One k-point can split bonds that should be equal, by as much as 6% for a soft centre in a narrow gap, and so a splitting of that size doesn't show a real distortion. A guest's move off its site may be false too. Orbitals are Kohn–Sham ones at the supercell's one k-point, which misses the band edges, and count from that functional's own valence-band top with no correction for the cell's charge, so they aren't transition levels. The nearest atoms needn't all be bonded.", "host_band_edges_on_r²SCAN's_structure_with_the_mean_potentials_aligned": {"r²SCAN": {"valence_band_top_eV": 0.0, "conduction_band_bottom_eV": 1.06}, "HSE06": {"valence_band_top_eV": -0.17, "conduction_band_bottom_eV": 1.31}}, "host_static_permittivity_in_r²SCAN_principal_values": [13.1, 13.1, 13.1], "r²SCAN": {"moments_and_shares": "within VASP's atomic spheres", "nearest_atoms_of_the_replaced_atom_Å": {"As": [2.45, 2.46, 2.46, 2.46]}, "by_charge": {"+2": {"nearest_atoms_Å": {"As": [2.38, 2.39, 2.39, 2.39]}, "guest_off_its_site_Å": 0.05, "largest_move_of_a_host_atom_Å": 0.12, "the_cell's_moment_μB": 0, "highest_filled_orbital": {"eV": -0.37, "percent_on_the_guest": 7}, "lowest_empty_orbital": {"eV": 0.21, "percent_on_the_guest": 44}}, "+1": {"nearest_atoms_Å": {"As": [2.39, 2.39, 2.39, 2.41]}, "guest_off_its_site_Å": 0.01, "largest_move_of_a_host_atom_Å": 0.08, "the_cell's_moment_μB": 1, "moment_on_the_guest_μB": 0.41, "highest_filled_orbital": {"eV": -0.01, "percent_on_the_guest": 42}, "lowest_empty_orbital": {"eV": 0.57, "percent_on_the_guest": 48}}, "0": {"nearest_atoms_Å": {"As": [2.38, 2.38, 2.38, 2.41]}, "guest_off_its_site_Å": 0.14, "largest_move_of_a_host_atom_Å": 0.17, "the_cell's_moment_μB": 0, "highest_filled_orbital": {"eV": 0.27, "percent_on_the_guest": 46}, "lowest_empty_orbital": {"eV": 0.99, "percent_on_the_guest": 44}}, "-1": {"nearest_atoms_Å": {"As": [2.37, 2.39, 2.39, 2.4]}, "guest_off_its_site_Å": 0.12, "largest_move_of_a_host_atom_Å": 0.17, "the_cell's_moment_μB": 1, "moment_on_the_guest_μB": 0.42, "highest_filled_orbital": {"eV": 0.79, "percent_on_the_guest": 41}, "lowest_empty_orbital": {"eV": 1.12, "percent_on_the_guest": 44}}}}, "HSE06": {"moments_and_shares": "Hirshfeld's and Voronoi's, in our DFT code", "nearest_atoms_of_the_replaced_atom_Å": {"As": [2.45, 2.46, 2.46, 2.46]}, "by_charge": {"+2": {"nearest_atoms_Å": {"As": [2.36, 2.37, 2.37, 2.37]}, "guest_off_its_site_Å": 0.06, "largest_move_of_a_host_atom_Å": 0.15, "the_cell's_moment_μB": 0, "highest_filled_orbital": {"eV": -0.41, "percent_on_the_guest": 4}, "lowest_empty_orbital": {"eV": 0.58, "percent_on_the_guest": 31}}, "+1": {"nearest_atoms_Å": {"As": [2.37, 2.37, 2.37, 2.4]}, "guest_off_its_site_Å": 0.02, "largest_move_of_a_host_atom_Å": 0.11, "the_cell's_moment_μB": 1, "moment_on_the_guest_μB": 0.45, "highest_filled_orbital": {"eV": -0.1, "percent_on_the_guest": 27}, "lowest_empty_orbital": {"eV": 0.9, "percent_on_the_guest": 34}}, "0": {"nearest_atoms_Å": {"As": [2.37, 2.37, 2.37, 2.4]}, "guest_off_its_site_Å": 0.17, "largest_move_of_a_host_atom_Å": 0.2, "the_cell's_moment_μB": 0, "highest_filled_orbital": {"eV": 0.14, "percent_on_the_guest": 30}, "lowest_empty_orbital": {"eV": 1.38, "percent_on_the_guest": 32}}, "-1": {"nearest_atoms_Å": {"As": [2.36, 2.38, 2.39, 2.4]}, "guest_off_its_site_Å": 0.15, "largest_move_of_a_host_atom_Å": 0.19, "the_cell's_moment_μB": 1, "moment_on_the_guest_μB": 0.48, "highest_filled_orbital": {"eV": 0.75, "percent_on_the_guest": 28}, "lowest_empty_orbital": {"eV": 1.53, "percent_on_the_guest": 33}}}}, "DD-RSH-CAM": {"moments_and_shares": "Hirshfeld's and Voronoi's, in our DFT code", "nearest_atoms_of_the_replaced_atom_Å": {"As": [2.46, 2.46, 2.46, 2.46]}, "by_charge": {"+2": {"nearest_atoms_Å": {"As": [2.35, 2.36, 2.36, 2.36]}, "guest_off_its_site_Å": 0.06, "largest_move_of_a_host_atom_Å": 0.17, "the_cell's_moment_μB": 0, "highest_filled_orbital": {"eV": -0.4, "percent_on_the_guest": 3}, "lowest_empty_orbital": {"eV": 0.68, "percent_on_the_guest": 30}}, "+1": {"nearest_atoms_Å": {"As": [2.36, 2.36, 2.36, 2.39]}, "guest_off_its_site_Å": 0.01, "largest_move_of_a_host_atom_Å": 0.12, "the_cell's_moment_μB": 1, "moment_on_the_guest_μB": 0.47, "highest_filled_orbital": {"eV": -0.11, "percent_on_the_guest": 25}, "lowest_empty_orbital": {"eV": 1.01, "percent_on_the_guest": 33}}, "0": {"nearest_atoms_Å": {"As": [2.35, 2.35, 2.35, 2.39]}, "guest_off_its_site_Å": 0.17, "largest_move_of_a_host_atom_Å": 0.21, "the_cell's_moment_μB": 0, "highest_filled_orbital": {"eV": 0.12, "percent_on_the_guest": 27}, "lowest_empty_orbital": {"eV": 1.47, "percent_on_the_guest": 31}}, "-1": {"nearest_atoms_Å": {"As": [2.35, 2.38, 2.38, 2.39]}, "guest_off_its_site_Å": 0.15, "largest_move_of_a_host_atom_Å": 0.21, "the_cell's_moment_μB": 1, "moment_on_the_guest_μB": 0.51, "highest_filled_orbital": {"eV": 0.74, "percent_on_the_guest": 26}, "lowest_empty_orbital": {"eV": 1.6, "percent_on_the_guest": 31}}, "-2": {"nearest_atoms_Å": {"As": [2.38, 2.38, 2.38, 2.38]}, "guest_off_its_site_Å": 0.16, "largest_move_of_a_host_atom_Å": 0.14, "the_cell's_moment_μB": 2, "moment_on_the_guest_μB": 1.04, "highest_filled_orbital": {"eV": 0.87, "percent_on_the_guest": 27}, "lowest_empty_orbital": {"eV": 2.19, "percent_on_the_guest": 1}}}}}, "structure": {"host": {"relaxed_in": "r²SCAN", "relaxed_by": "our DFT code", "cell": {"a": 11.34}, "sites": [["Ga", "4a", 0, 0, 0], ["Ga", "24g", 0.0002, 0.25, 0.25], ["Al", "4b", 0.5, 0.5, 0.5], ["As", "16e", 0.3751, 0.3751, 0.3751], ["As", "16e", 0.875, 0.875, 0.875]], "starting_structure": "an ordered model of a disordered alloy, made by putting other elements into a structure from the Materials Project or the Crystallography Open Database and relaxing it with the learned potential PET-OMat"}, "defect_in_r²SCAN": {"supercell_vectors_Å": [[0.0, 11.34, 0.0], [-11.34, 0.0, 0.0], [0.0, 0.0, 11.34]], "the_16_nearest_atoms_from_the_guest_by_charge_Å": {"+2": [["As", 1.38, 1.38, -1.37], ["As", -1.35, 1.43, 1.35], ["As", 1.43, -1.35, 1.35], ["As", -1.35, -1.35, -1.43], ["Ga", -2.81, -2.81, 0.0], ["Ga", -2.81, 0.0, 2.82], ["Ga", 0.0, -2.81, 2.82], ["Ga", 0.09, -2.82, -2.88], ["Ga", -2.82, 0.09, -2.88], ["Ga", -2.82, 2.88, -0.09], ["Ga", 2.88, -2.82, -0.09], ["Ga", 0.09, 2.88, 2.82], ["Ga", 2.88, 0.09, 2.82], ["Ga", 2.87, -0.02, -2.86], ["Ga", -0.02, 2.87, -2.86], ["Ga", 2.87, 2.87, 0.02]], "+1": [["As", -1.4, -1.39, -1.34], ["As", 1.34, -1.39, 1.4], ["As", -1.4, 1.34, 1.4], ["As", 1.39, 1.39, -1.39], ["Ga", 0.03, -2.83, -2.83], ["Ga", 2.83, -2.83, -0.04], ["Ga", -2.84, 0.04, -2.83], ["Ga", -2.84, 2.83, -0.03], ["Ga", 2.83, 0.04, 2.84], ["Ga", 0.03, 2.83, 2.84], ["Ga", 2.84, 0.0, -2.84], ["Ga", -0.01, 2.85, -2.84], ["Ga", 2.84, 2.85, 0.01], ["Ga", -2.85, -2.85, 0.03], ["Ga", -0.03, -2.85, 2.86], ["Ga", -2.85, -0.02, 2.86]], "0": [["As", 1.18, -1.46, 1.46], ["As", -1.46, -1.46, -1.19], ["As", -1.46, 1.18, 1.46], ["As", 1.38, 1.39, -1.4], ["Ga", 2.77, 2.78, 0.07], ["Ga", 2.78, -0.07, -2.78], ["Ga", -0.07, 2.78, -2.78], ["Ga", 2.71, -0.07, 2.89], ["Ga", 2.7, -2.89, 0.07], ["Ga", -0.07, 2.71, 2.89], ["Ga", -2.89, 2.7, 0.07], ["Ga", -0.07, -2.89, -2.71], ["Ga", -2.89, -0.07, -2.71], ["Ga", -2.93, -2.93, 0.1], ["Ga", -2.93, -0.1, 2.93], ["Ga", -0.1, -2.93, 2.93]], "-1": [["As", -1.44, -1.44, -1.21], ["As", 1.24, -1.5, 1.39], ["As", -1.5, 1.24, 1.39], ["As", 1.38, 1.38, -1.4], ["Ga", 2.7, -0.09, 2.84], ["Ga", -0.09, 2.71, 2.84], ["Ga", 2.77, 2.78, 0.03], ["Ga", 2.78, -0.05, -2.78], ["Ga", -0.05, 2.78, -2.78], ["Ga", -2.87, -0.07, -2.71], ["Ga", -0.07, -2.87, -2.71], ["Ga", 2.76, -2.91, 0.07], ["Ga", -2.91, 2.76, 0.07], ["Ga", -2.91, -0.06, 2.88], ["Ga", -0.06, -2.91, 2.88], ["Ga", -2.91, -2.91, 0.07]]}}}, "notes": {"on all the methods": ["Charges from +2 to −4 were calculated, in a supercell of 64 atoms whose images lie 11.3 Å apart. There, at one mean-value k-point, away from Γ, VASP relaxed 97 defect structures with PBEsol, and then, with r²SCAN, the best at each charge that the defect held. A relaxation stops, often at its first step in the second functional, once it is predicted to gain under 4 meV more in the first or 8 meV in the second (16 after its first step), and that gain is counted. One that runs out of steps may have up to 50 meV left. The size correction (after Kumagai and Oba) uses a static permittivity of 13.1. Of the structures in PBEsol, 44 began from random distortions on the reported site, at charges of +2, +1, 0, −1 and −2. Where PBEsol left other forms near the best there, the lowest few were relaxed in r²SCAN too. That stage found no clearly lower state that is counted. Each of two sites of Ga had its own search through the charges. The numbers here are for the site Ga1, on which the defect costs least in r²SCAN, to within 0.1 eV, in mid-gap.", "The levels on the other site are only for information, and are from r²SCAN's energies in the first supercell, counted from HSE06's valence-band top. On Ga2 it costs 0.07 eV more in mid-gap, and has (+1/0) at 0.48 eV; (0/−1) at 1.15 eV; (−1/−2) at 1.47 eV.", "An electron that might trap itself beside it wasn't sought.", "Only the nearest neighbours are listed, so longer bonds may be left out.", "An element's sites are numbered in the order in which the structure lists them.", "Every value leaves out spin–orbit coupling, which in r²SCAN narrows the host's gap by 0.10 eV (10%). It is strong in the 5d shell of Ir, so any level or spin that involves that shell is less sure.", "The host was relaxed with its symmetry kept. On a coarser k-mesh that both codes took, VASP's gap with the supercell's PAW files differs from our DFT code's in HSE06 by −0.015 eV (−1.0%), and in DD-RSH-CAM by −0.066 eV (−3.8%). The conduction-band bottom is set by our DFT code's gap, so depths below it from VASP's cells would change by as much against VASP's own.", "DD-RSH-CAM's share of exact exchange comes from the electronic permittivity in r²SCAN, and wasn't made self-consistent. Fitted to the screening in the random-phase approximation on r²SCAN's bands, its inverse range is 1.20 Å⁻¹.", "The search can still miss a lower structure. In 91 settled defects of a random sample, twelve further random starting structures at each charge that they held lowered the least energy at some Fermi level by over 0.1 eV in 11, in r²SCAN's first supercell. The median of those falls was 0.4 eV (17% of the gap), and the largest 1.9 eV. Counting unstable charges too, 27 of 424 states fell by over 0.1 eV. This record's values include no such further random structures.", "To scale any error here, 0.1 eV is 6.7% of this crystal's gap in HSE06. The tests and other runs of ours that the methods' notes cite mostly used earlier builds of the programs."], "on r²SCAN": ["Aligned by the mean electrostatic potential, HSE06's valence-band top lies 0.17 eV below r²SCAN's, and its conduction-band bottom 0.25 eV above r²SCAN's, whose gap is 1.06 eV with the supercell's settings. Unless it is said below, a deep level stays put while those edges move, so its depth changes by that edge's shift.", "With r²SCAN, VASP also relaxed the states that are stable or nearly so in a larger supercell, of 128 atoms whose images lie 16.0 Å apart, and corrected them likewise. That changed their energies by +0.05 eV at +2, +0.22 eV at +1, +0.44 eV at 0, +0.24 eV at −1 and +0.26 eV at −2. In that cell they and the perfect crystal were last relaxed with four k-points in place of one, which by itself changed their energies by up to 0.31 eV. The results include those changes, while the structures and the relaxation that follows a capture are the first cell's. Any other charge takes the change of the nearest one that was repeated. Counting from the valence-band top, the first cell alone gave (+1/0) at 0.48 eV; (0/−1) at 1.16 eV; (−1/−2) at 1.47 eV. A still larger cell might move (+2/+1), (+1/0), (0/−1) and the formation energy by up to as much again, either way.", "At a charge of 0, it has 4 As at 2.38 to 2.41 Å, where Ga had 4 As at 2.46 Å. At a charge of −1, with one unpaired electron and 55% of the atoms' spin on one Ir, it has 4 As at 2.37 to 2.40 Å, where Ga had 4 As at 2.46 Å. At a charge of +1, with one unpaired electron and 59% of the atoms' spin on one Ir, it has 4 As at 2.39 Å, where Ga had 4 As at 2.46 Å. At a charge of +2, it has 4 As at 2.39 Å, where Ga had 4 As at 2.46 Å.", "These energies put the crystal 2 meV per atom above its competing phases of other formulas, which is within the functional's error, so it is taken as level with them, which narrows the chemical potentials' range or fixes them.", "At a charge of +1 the defect can capture an electron from the conduction-band bottom, which frees 0.78 eV. The atoms then move, by 2.9 amu^½ Å in mass-weighted distance, and give 0.18 eV to phonons. By the forces that set off that motion, the phonons' mean energy is 20 meV. Any error in HSE06's gap passes into these energies. This isn't the light of a transition within Ir's own d or f shells, which wasn't calculated. In our tests of an earlier version of this method in GaN, emission peaks were 0.15 to 0.9 eV too low, or 4 to 26% of its gap. In r²SCAN a larger supercell with four k-points makes the relaxation energy 94% lower. If the defect's level is nearly degenerate, those four can hide a real Jahn–Teller distortion, and that cell's value may itself be too low. Neither cell's value is known to be right. This capture's own is the first cell's, so it and the distance, Huang–Rhys factor, barrier and emission that go with it can't be trusted. The zero-phonon line doesn't depend on it.", "Where Ir has a partly filled d or f shell, its levels are less sure, since r²SCAN misplaces such a shell. That near the valence-band top, and at so high a charge, (+2/+1) may not lie in the gap at all, given the error of the correction for the cell's size.", "These numbers aren't settled, and are only for information. With the Fermi level at the valence-band top, the formation energy came out at 7.52 eV at a charge of −3 and 10.97 eV at −4.", "The level (+2/+1) lies inside r²SCAN's own valence band, and would leave the gap if it moved with that edge to HSE06's.", "The chemical potentials rest on energies at 0 K in r²SCAN, by our DFT code, of the elements, the host and any competing phases, each relaxed within its symmetry and searched for lower magnetic states in small cells. Those phases were picked from lists of known and predicted crystals by earlier calculations and learned potentials' estimates, so one may have been missed. Unmeasured cells that seem to be only the host with a little of the guest weren't counted."], "on HSE06": ["Our DFT code then relaxed the perfect cell and eight of the defect's structures in HSE06, on the same lattice. The perfect cell's atoms hardly moved. The valence-band top and the gap of 1.48 eV are HSE06's by our DFT code for the crystal's own cell, whose atoms were relaxed likewise, but on a k-mesh and with its symmetry kept. That hardly changed the gap.", "At each structure's end our DFT code searched for a lower electronic state, with the net spin free. The atoms were held in that search, so it can miss a state that is lower only once they have moved. For the states that count it found none more than 0.03 eV lower.", "With r²SCAN, VASP also relaxed the states that are stable or nearly so in a larger supercell, of 128 atoms whose images lie 16.0 Å apart, and corrected them likewise. That changed their energies by +0.05 eV at +2, +0.22 eV at +1, +0.44 eV at 0, +0.24 eV at −1 and +0.26 eV at −2. In that cell they and the perfect crystal were last relaxed with four k-points in place of one, which by itself changed their energies by up to 0.31 eV. HSE06 wasn't run in that cell, and its energies at those charges are given the same changes. A still larger cell might move a level by up to as much again, either way. Any other charge takes the change of the nearest one that was repeated.", "As the Fermi level rises through the gap, the defect's charge goes from +2 to +1, then 0, then −1. (+2/+1) lies 0.12 eV above the valence-band top and 1.37 eV below the conduction-band bottom. (+1/0) lies 0.65 eV above the valence-band top and 0.83 eV below the conduction-band bottom. (0/−1) lies 0.95 eV above the valence-band top and 0.53 eV below the conduction-band bottom.", "Counting from the valence-band top, the study from r²SCAN's energies, in the same gap, has (+2/+1) at 0.15 eV; (+1/0) at 0.71 eV; (0/−1) at 0.96 eV.", "At a charge of 0, it has 4 As at 2.37 to 2.40 Å, where Ga had 4 As at 2.46 Å. At a charge of +1, with one unpaired electron and 44% of the atoms' spin on one Ir, it has 4 As at 2.37 to 2.40 Å, where Ga had 4 As at 2.46 Å. At a charge of −1, with one unpaired electron and 46% of the atoms' spin on one Ir, it has 4 As at 2.36 to 2.40 Å, where Ga had 4 As at 2.46 Å. At a charge of +2, it has 4 As at 2.37 Å, where Ga had 4 As at 2.46 Å.", "The defect's own relaxation in HSE06 gained 0.01 eV at +2, 0.01 eV at +1, 0.01 eV at 0, 0.01 eV at −1, 0.01 eV at −2, 0.01 eV at −3 and 0.07 eV at −4.", "At a charge of +1 the defect can capture an electron from the conduction-band bottom, which frees 0.83 eV. The atoms then move, by 3.3 amu^½ Å in mass-weighted distance, and give 0.18 eV to phonons. By the forces that set off that motion, the phonons' mean energy is 20 meV. Any error in HSE06's gap passes into these energies. This isn't the light of a transition within Ir's own d or f shells, which wasn't calculated. This hybrid's light, as it's calculated here, wasn't checked against measurement. In r²SCAN a larger supercell with four k-points makes the relaxation energy 94% lower. If the defect's level is nearly degenerate, those four can hide a real Jahn–Teller distortion, and that cell's value may itself be too low. Neither cell's value is known to be right. This capture's own is the first cell's, so it and the distance, Huang–Rhys factor, barrier and emission that go with it can't be trusted. The zero-phonon line doesn't depend on it.", "Where Ir has a partly filled d or f shell, its levels are less sure, since its starting structures and spins come from semilocal functionals, and a hybrid too can misplace such a shell. That near the valence-band top, and at so high a charge, (+2/+1) may not lie in the gap at all, given the error of the correction for the cell's size."], "on DD-RSH-CAM": ["Our DFT code then relaxed the perfect cell and eight of the defect's structures in DD-RSH-CAM, on the same lattice. The perfect cell's atoms moved by up to 0.01 Å, which gained 0.00 eV, and the defect's structures were given the same moves beforehand. The valence-band top and the gap of 1.71 eV are DD-RSH-CAM's by our DFT code for the crystal's own cell, whose atoms were relaxed likewise, but on a k-mesh and with its symmetry kept. That hardly changed the gap. DD-RSH-CAM's share of exact exchange falls from 100% at short range to 9% at long range, which is the inverse of the crystal's electronic permittivity, and is half way between at 0.4 Å.", "At each structure's end our DFT code searched for a lower electronic state, with the net spin free. The atoms were held in that search, so it can miss a state that is lower only once they have moved. For the states that count it found none more than 0.03 eV lower.", "With r²SCAN, VASP also relaxed the states that are stable or nearly so in a larger supercell, of 128 atoms whose images lie 16.0 Å apart, and corrected them likewise. That changed their energies by +0.05 eV at +2, +0.22 eV at +1, +0.44 eV at 0, +0.24 eV at −1 and +0.26 eV at −2. In that cell they and the perfect crystal were last relaxed with four k-points in place of one, which by itself changed their energies by up to 0.31 eV. DD-RSH-CAM wasn't run in that cell, and its energies at those charges are given the same changes. A still larger cell might move a level by up to as much again, either way. Any other charge takes the change of the nearest one that was repeated.", "As the Fermi level rises through the gap, the defect's charge goes from +2 to +1, then 0, then −1, then −2. (+2/+1) lies 0.16 eV above the valence-band top and 1.55 eV below the conduction-band bottom. (+1/0) lies 0.70 eV above the valence-band top and 1.01 eV below the conduction-band bottom. (0/−1) lies 0.99 eV above the valence-band top and 0.72 eV below the conduction-band bottom. (−1/−2) lies 1.54 eV above the valence-band top and 0.17 eV below the conduction-band bottom.", "Counting from the valence-band top, the study from r²SCAN's energies, in HSE06's gap of 1.5 eV, has (+2/+1) at 0.15 eV; (+1/0) at 0.71 eV; (0/−1) at 0.96 eV. That puts (+2/+1) 1.33 eV, (+1/0) 0.78 eV and (0/−1) 0.53 eV below HSE06's conduction-band bottom.", "At a charge of 0, it has 4 As at 2.35 to 2.39 Å, where Ga had 4 As at 2.46 Å. At a charge of +1, with one unpaired electron and 46% of the atoms' spin on one Ir, it has 4 As at 2.36 to 2.39 Å, where Ga had 4 As at 2.46 Å. At a charge of −1, with one unpaired electron and 48% of the atoms' spin on one Ir, it has 4 As at 2.35 to 2.39 Å, where Ga had 4 As at 2.46 Å. At a charge of +2, it has 4 As at 2.35 Å, where Ga had 4 As at 2.46 Å. At a charge of −2, with two unpaired electrons and 52% of the atoms' spin on one Ir, it has 4 As at 2.38 Å, where Ga had 4 As at 2.46 Å.", "The defect's own relaxation in DD-RSH-CAM gained 0.02 eV at +2, 0.02 eV at +1, 0.01 eV at 0, 0.01 eV at −1, 0.01 eV at −2, 0.01 eV at −3 and 0.07 eV at −4.", "At a charge of −1 the defect can capture a hole from the valence-band top, which frees 0.99 eV. The atoms then move, by 2.0 amu^½ Å in mass-weighted distance, and give 0.13 eV to phonons. By the forces that set off that motion, the phonons' mean energy is 24 meV. Any error in DD-RSH-CAM's gap passes into these energies. This isn't the light of a transition within Ir's own d or f shells, which wasn't calculated. This hybrid's light, as it's calculated here, wasn't checked against measurement. In r²SCAN a larger supercell with four k-points makes the relaxation energy 91% lower. With those four the defect's level is a partly filled band, which can hide a real Jahn–Teller distortion, so that cell's value may itself be too low. Neither cell's value is known to be right. This capture's own is the first cell's, so it and the distance, Huang–Rhys factor, barrier and emission that go with it can't be trusted. The zero-phonon line doesn't depend on it.", "Where Ir has a partly filled d or f shell, its levels are less sure, since its starting structures and spins come from semilocal functionals, and a hybrid too can misplace such a shell. That near the valence-band top, and at so high a charge, (+2/+1) may not lie in the gap at all, given the error of the correction for the cell's size. That near the conduction-band bottom, and at so high a charge, (−1/−2) may not lie in the gap at all, given the error of the correction for the cell's size."]}, "run_times": ["HSE06 single point, with a search for lower states, in our DFT code, 2 runs (64 atoms): 355 to 681 s each on 8 vCPUs (Intel Xeon).", "HSE06 relaxation, with a search for lower states, in our DFT code, 9 runs (64 atoms): 155 to 2,965 s each on 8 vCPUs (AMD EPYC, Intel Xeon).", "HSE06 band edges of the host in our DFT code, 2 runs (16 atoms): 21 to 26 s each on 16 vCPUs (AMD EPYC).", "HSE06 relaxation of the host's own cell in our DFT code (16 atoms): 37 s on 16 vCPUs (Intel Xeon).", "DD-RSH-CAM single point, with a search for lower states, in our DFT code, 2 runs (64 atoms): 355 to 971 s each on 8 vCPUs (Intel Xeon).", "DD-RSH-CAM relaxation, with a search for lower states, in our DFT code, 9 runs (64 atoms): 519 to 4,115 s each on 8 vCPUs (AMD EPYC, Intel Xeon).", "DD-RSH-CAM band edges of the host in our DFT code, 2 runs (16 atoms): 25 to 32 s each on 16 vCPUs (AMD EPYC).", "DD-RSH-CAM relaxation of the host's own cell in our DFT code (16 atoms): 61 s on 8 vCPUs (AMD EPYC).", "HSE06 single point of a reference in our DFT code, 2 runs (1 to 4 atoms): 16 to 31 s each on 8 vCPUs (AMD EPYC).", "r²SCAN single point, with a search for lower states, in our DFT code, 5 runs (64 atoms): 88 to 386 s each on 8 vCPUs (AMD EPYC, Intel Xeon).", "r²SCAN single point of a reference in our DFT code, 2 runs (1 to 4 atoms): 5 s each on 8 vCPUs (AMD EPYC).", "G₀W₀ of the host in our DFT code (16 atoms): 25 s on 16 vCPUs (AMD EPYC).", "G₀W₀ of a doped supercell in our DFT code, 2 runs (64 atoms): 133 to 246 s each on 16 vCPUs (AMD EPYC, Intel Xeon)."]}